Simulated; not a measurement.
{"formula": "K3P6N11", "space_group": "P4_132", "property": "point defect", "of": {"defect": "Ca on K's site", "site": ["K", "8c", 0.7506, 0.7506, 0.7506]}, "method": {"name": "r²SCAN supercell at one k-point, searched from several starting structures in PBEsol, corrected for its size, and set against HSE06's band edges", "program": "VASP 6.6.1, with our DFT code for the band edges and the permittivity, and pydefect 0.10.1 for the correction"}, "notes": ["This Ca has its usual valence at a charge of +1, so at −1 the last electrons may be trapped on the host's atoms beside it. Only the nearest neighbours are listed, so longer bonds may be left out.", "The remaining notes are on the crystal's structure and ground state.", "The gap in r²SCAN is typically 20 to 30% too narrow, by our tests."], "caution": "Some of these results are doubtful; see the notes after them.", "structure": {"cell": {"a": 10.409}, "sites": [["K", "4a", 0.375, 0.375, 0.375], ["K", "8c", 0.7506, 0.7506, 0.7506], ["P", "24e", 0.0334, 0.8221, 0.5516], ["N", "8c", 0.2037, 0.2037, 0.2037], ["N", "12d", 0.125, 0.1976, 0.4476], ["N", "24e", 0.0139, 0.3556, 0.2791]], "relaxed_in": "r²SCAN", "starting_structure": "a calculated one from the Materials Project"}, "values": {"stable_charges": null, "transition_levels": null, "formation_energy_with_fermi_level_at_valence_band_top_eV": null, "formation_energy_with_fermi_level_in_mid_gap_eV": null}, "ground_state": {"method": "r²SCAN", "program": "our DFT code", "energy_above_hull_meV_per_atom": 0, "magnetic_order": "none"}, "notes_on_the_results": {"notes": ["Charges from +1 to −3 were calculated, in a supercell of 80 atoms whose images lie 10.4 Å apart. There, at one mean-value k-point, away from Γ, VASP relaxed 23 defect structures with PBEsol, and then, with r²SCAN, the best at each charge that the defect held. A relaxation stops, often at its first step in the second functional, once it is predicted to gain under 4 meV more in the first or 8 meV in the second, and that gain is counted. One that runs out of steps may have up to 50 meV left. The size correction (after Kumagai and Oba) uses a static permittivity of 8.5. Of two sites it is on the one that is lowest at a charge of +1, by 2.06 eV in PBEsol. Its other charges were started only there, and on another site its levels may differ.", "The band edges are HSE06's, by our DFT code, 5.4 eV apart. Aligned by the mean electrostatic potential, HSE06's valence-band top lies 0.64 eV below r²SCAN's, and its conduction-band bottom 0.17 eV above r²SCAN's, whose gap is 4.58 eV with the supercell's settings. Unless it is said below, a deep level stays put while those edges move, so its depth changes by that edge's shift.", "The defect's levels aren't settled, since at a charge of −3 the whole cell rearranged. Started from the same rearrangement, the perfect supercell gains nothing that matters in PBEsol, so the rearrangement is the defect's own, and reaches too far for this cell.", "The study goes on without counting those runs of the defect, so none of the numbers below is settled. As the Fermi level rises through the gap, the defect's charge goes from +1 to −1. (+1/−1) lies 3.92 eV above the valence-band top and 1.48 eV below the conduction-band bottom. It takes more than one electron at once (negative U), and there the charge 0 lies 0.65 eV higher with its electron self-trapped (and its self-interaction taken out). A missing state could only deepen the donor level.", "At a charge of +1, it has 6 N at 2.48 to 2.56 Å, where K had 6 N at 2.75 to 2.98 Å, and lies 0.6 Å off the site. At a charge of −1, it has 6 N at 2.48 to 2.60 Å and 1 P at 2.80 Å, where K had 6 N at 2.75 to 2.98 Å, and lies 0.6 Å off the site, and one P atom has moved 1.2 Å off its site.", "Formation energy, not settled: 0.52 eV with the Fermi level in mid-gap (−2.18 eV at the valence-band top and 0.26 eV at the conduction-band bottom), with chemical potentials, counted from the elements at 0 K, of −2.80 eV for Ca and −0.93 eV for K, in equilibrium with solid K₃P₇ (structure by analogy), solid K₂P₃ from the Materials Project and solid CaP₂N₄ from our own calculations. By these energies the crystal can't form from N₂ at 1000 K and 1 bar (−1.03 eV for N), so the growth that needs the least of that gas is taken, whether or not it is the best. Where the energy is below zero, the defect would form until it had moved the Fermi level.", "At a charge of −3 at least one starting structure didn't settle, or rearranged the whole cell, and is left out.", "These further numbers aren't settled. A state at a charge of −3 isn't counted, since the whole cell rearranged. If it is counted, then by r²SCAN's own states, at +1, 0, −1, −2 and −3, without the trapped one, (−1/−3) lies 0.29 eV below the conduction-band bottom. The distortion that traps the electron costs 2.62 eV, so that its light would peak at 1.95 eV."], "on_the_method": {"known_error": "Twenty donors' levels were 0.15 eV from measured ones on average, but the seven deeper than 0.1 eV were 0.4 off and the worst 1.4; formation energies were 0.5 eV off for Schottky and Frenkel pairs, nearly all in halides, and a like calculation of neutral oxygen vacancies was 0.8 eV off."}}, "run_times": {"this_property": ["Our DFT code, r²SCAN single point (80 atoms, 3×3×3 k-mesh): 14 s on 16 vCPUs (Intel Xeon).", "Our DFT code, HSE06 single point (80 atoms, 4 k-points): 1.7 min on 32 vCPUs (Intel Xeon).", "Our DFT code, r²SCAN single point with band energies (80 atoms, 3×3×3 k-mesh, bands at 4 k-points): 13 s on 16 vCPUs (AMD EPYC).", "Our DFT code, r²SCAN DFPT Γ-point phonons, permittivity and Born charges with their ground state (80 atoms, 3×3×3 k-mesh, further k-points of its own for the field's response): 4.7 min on 16 vCPUs (AMD EPYC).", "pydefect, finite-size charge corrections, 35 runs: 2 to 4 s each on 4 vCPUs, summing to 80 s.", "Its runs, timed or not, include those on the perfect crystal, and any on an element, but not those behind its hull of competing phases."]}}